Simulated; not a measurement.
{"formula": "LaCo5P3", "space_group": "Cmcm", "property": "surface energy and work function", "of": {"face": "(1 0 0)", "termination": "LaCo5P3, with LaCo5P3 at 1.81 Å beneath it as cut"}, "method": {"name": "r²SCAN on a slab", "program": "dft", "known_error": "In our r²SCAN tests on four faces of Fe and Ni, work functions were 0.25 to 1.0 eV too low, and Fe's mean surface energy matched measurement; other magnets' are untested."}, "notes": ["The slab was started in the crystal's magnetic order, and no other was tried at the face.", "The surface stress is rough: in our test on one face of a metal, it went from 0.8 to 1.9 N/m with the mesh and the thickness.", "The moments are sizes, for each element's outermost atoms, however deep those lie. Each is within a sphere whose radius is about 0.4 of its atom's shortest bond, so a change in that bond at the face changes the value by that alone.", "The slab is bare and stoichiometric. A learned potential (PET-OMat) chose its cut and starting positions, from which r²SCAN relaxed it. A reconstruction may have been missed, and no other thickness was tried.", "The remaining notes are on the crystal's structure and ground state.", "r²SCAN can give a metal moments that are too large, or that the real one lacks, and can choose the wrong order."], "caution": "Some of these results are doubtful; see the notes after them.", "structure": {"cell": {"a": 3.623, "b": 11.489, "c": 11.32}, "sites": [["La", "4c", 0, 0.1638, 0.25], ["Co", "4a", 0, 0, 0], ["Co", "8f", 0, 0.1968, 0.5671], ["Co", "8f", 0, 0.45, 0.1479], ["P", "4c", 0, 0.8826, 0.25], ["P", "8f", 0, 0.3817, 0.535]], "relaxed_in": "r²SCAN", "starting_structure": "a calculated one from the Materials Project", "slab": {"atoms": 108, "thickness_A": 10.9, "surface_cell": {"a": 11.32, "b": 11.49, "gamma": 90.0}}}, "values": {"surface_energy_J_per_m2": 1.95, "work_function_eV": 4.06, "tensile_surface_stress_averaged_over_directions_N_per_m": 0.9, "outer_atoms_move_out_from_slab_middle_A": {"P": 0.03, "La": 0.03, "Co": {"least": -0.19, "greatest": 0.01}}, "moment_within_spheres_of_topmost_atoms_μB": {"Co": {"least": 1.14, "greatest": 1.78}}, "their_moment_within_spheres_in_the_crystal_μB": {"Co": {"least": 0.5, "greatest": 0.92}}}, "ground_state": {"method": "r²SCAN", "program": "dft", "energy_above_hull_meV_per_atom": 0, "magnetic_order": "ferromagnetic"}, "notes_on_the_results": {"notes": ["Those differ slightly, which adds to the error of any difference between the runs, and can by itself fail a check.", "The cut breaks 18.5 Co–P (2.28 to 2.33 Å), 15.4 Co–Co (2.53 to 2.66 Å), 12.3 La–Co (3.18 to 3.26 Å), 9.2 La–P (3.08 to 3.10 Å) and 3.1 La–La (3.62 Å) bonds per nm², for the two new faces together.", "The remaining notes are on the crystal's structure and ground state.", "Learned potentials relaxed some other structures of this formula and put them higher, and DFT didn't calculate them, so one may still be lower."]}, "run_times": {"this_property": ["The learned potential PET-OMat, first guess at the structure, which DFT may not use (18 atoms): 8 s on 4 vCPUs (Intel Xeon).", "The learned potential PET-OMat, screening and relaxations of candidate slabs, 5 runs: from 8 s (at most 96 atoms) to 3.6 min (at most 96 atoms, 12 faces) on 16 vCPUs, summing to 6.5 min.", "r²SCAN relaxation in a fixed cell, 3 runs (spin-polarised, cell with vacuum): from 80 s (18 atoms, 60 k-points, 6 steps) to 14 min (108 atoms, 16 k-points, 13 steps) on 16 vCPUs (AMD EPYC), summing to 24 min.", "r²SCAN single point, 6 runs (spin-polarised): from 84 s (18 atoms, 135 k-points, cell with vacuum) to 4.5 min (72 atoms, 35 k-points, cell with vacuum) on 16 vCPUs (AMD EPYC), summing to 20 min.", "r²SCAN single point (18 atoms, 875 k-points, spin-polarised): 54 s on 16 vCPUs (AMD EPYC).", "r²SCAN single point (36 atoms, 432 k-points, spin-polarised): 10 s on one H100 GPU.", "r²SCAN relaxation in a fixed cell (36 atoms, 30 k-points, spin-polarised, cell with vacuum, 14 steps): 1.9 h on 16 vCPUs (AMD EPYC).", "Together these used 44 vCPU-hours and 10 s of an H100.", "These runs were for 4 cuts of its faces together."]}}